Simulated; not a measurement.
{"property": "capture of carriers at a defect's level", "host": "monoclinic HfO₂", "formula": "HfO2", "space_group": "P2_1/c", "defect": "S on a site of O next to Sr on a site of Hf", "symbol": "S_O–Sr_Hf", "level": "(+3/+2)", "lies_on": "site 2 of O's 2 kinds (3 Hf at a mean 2.08 Å in the crystal)", "series": ["Capture at the levels of S_O–Sr_Hf in monoclinic HfO₂", "Capture at the (+3/+2) level of S_O in monoclinic HfO₂, alone and with a neighbouring defect", "Capture at the (+3/+2) level of Sr_Hf in monoclinic HfO₂, alone and with a neighbouring defect"], "method": "Every value is calculated by DFT, and not measured, in our plane-wave PAW DFT code. Each is under its method's name: the screened hybrid HSE06; DD-r²SCAN, which is r²SCAN with a share of 1/ε∞ = 0.22 of unscreened exact exchange; the middle-range hybrid HISS; or plain r²SCAN, whose gap is too narrow. The cell has 144 sites, on r²SCAN's lattice, with one mean-value k-point and smooth cutoffs centred on 510 eV (HSE06 and HISS) and 540 eV (DD-r²SCAN and r²SCAN). Each charge's start came from a search of many sites, shapes and spins in r²SCAN and HSE06, on an earlier build. HSE06 relaxed those starts. To find two states that a downhill path joins, one charge's structure is then given the other charge and relaxed. Each method relaxed both states at those spins, and followed each along the line through the minima, with closed shells kept unpolarised. Lower electronic states were searched for at both minima's structures, and not at the other points. The points take a looser SCF tolerance than the default, which moved a test's energy by under 0.2 meV. Where the carrier leaves its orbital on the defect, the difference of the two curves is extended as a straight line. Levels have Kumagai and Oba's correction (Phys. Rev. B 89, 195205), and count from that method's own band edges. The ions beyond the cell are added, as a second vibration that a point charge displaces, to the relaxation energies, Huang–Rhys factors, light, barriers and cross-sections. Cross-sections follow Alkauskas, Yan and Van de Walle (Phys. Rev. B 90, 075202), on each method's anharmonic curves. All take HSE06's electron–phonon coupling with the bands within 26 meV of the edge, uncorrected for the cell's charge, and a point charge's Sommerfeld factor at HSE06's harmonic mean mass. That analysis is by our own code. There is no spin–orbit coupling, dispersion term, vibrational entropy or narrowing of the gap by vibrations.", "lab_check": {"result": "This kind missed most of the marks that were set before it was compared with measurements. Only its levels passed. The figures are HSE06's, mostly for Si, Ge and GaN, and no gate oxide or silicon nitride was checked.", "levels": "Passed in HSE06 and DD-r²SCAN, and missed in the other two. 55 of 57 were found, and missed by 0.13 eV on average (10% of the gap), and by up to 0.67. DD-r²SCAN's missed by 0.13, HISS's by 0.18 and r²SCAN's by 0.28. Differences within a host missed by 0.14 eV, which is 90% of their mean size, though those over 0.2 eV had the right sign in 93% of pairs. The only three in oxides (Ga₂O₃ and ZnO) were all about 0.4 eV too shallow (34 to 71% of their depth). HSE06's gaps of GaN and AlN are 8% too narrow, and the other hybrids' 5 to 16% too wide. Oxides' gaps may be further off.", "relaxation_energies": "Missed. 20 were too large by 0.17 eV on average (53% of the measured mean), as an offset and not a factor, and the other hybrids' were larger still. In GaN about 0.07 eV of that comes from how the measured ones are defined. Changes within a host were good to 28%, and those over 0.1 eV had the right sign in 96% of pairs. Ten phonon energies were 37% too low, largely as they leave out the ions beyond the cell.", "light": "Missed. All 16 energies were too low, by 0.45 eV on average (17%; DD-r²SCAN's missed by 12% and HISS's by 11%) and by up to 1.3 in ZnO, though changes over 0.2 eV within a host all had the right sign. Ten widths in GaN were within 11% on average, but their order was unreliable.", "cross_sections": "Missed badly. 30 of 44 got a value. The 16 that release under three times their relaxation energy were off by a median factor of 10, and by up to 10⁵. The other 14 were off by a median factor of about 6,000, and by up to 10¹⁰ or more, nearly all too low, as were all 7 at attractive centres.", "barriers": "Missed. The cross-sections' own had a value for only 11, which missed by 0.02 eV on average, or as much as their size. Of the 16 classical barriers on the curves, 8 were under 0.1 eV, and the rest were 0.12 to 2.3 eV. So a high barrier or a small cross-section here doesn't show that the real capture is slow."}, "known_error": "A random sample, of 69 levels of 25 defects, was repeated in HSE06 in a cell about twice as large, at one k-point. In gaps over 2 eV the levels moved by 0.3% of the gap on average, the relaxation energies by 1.5% of their mean and the barriers by 5% of theirs. In narrower gaps those were 1.3%, 7% and 27%, the last mostly in a few cases. Cross-sections typically moved under twofold, but at worst by over 10⁵ (in Ge). By the later, fuller set of those repeats, about one in nine distances between the minima, and one in seven Huang–Rhys factors, moved by 10% or more. Searching 26 crossings in all coordinates changed their barriers by about 20% of their mean, and lowered 5 by over 0.1 eV. In a small cell, VASP's HSE06 repeated 172 sums of the two relaxation energies to 0.3% of their mean in the wider gaps, and to 0.5% in the narrower. In one more it ended in another electronic state, and was 55% higher. A barrier that rests on an extended curve is rough. Searching 61 defects again, with three times the random moves, found a lower state at 7 of their 183 stable charges (4%).", "definitions": "Q is the mass-weighted distance along the straight line from the higher charge's minimum (x = 0) to the lower's (x = 1). A charge's relaxation energy is its energy at the other's structure above its own minimum. Its phonon energy is from the cell's curvature along Q about that minimum, and its Huang–Rhys factor counts the phonons in its relaxation. A barrier on the curves is the least classical energy at which the two states meet, with the carrier at its band's edge. Tunnelling or a crossing off the line can make a real activation energy far lower, and a repulsive centre's field adds to it. Marcus's is (released − λ)²/4λ, for the mean relaxation energy λ, where the two are within twofold. A capture is inverted if it releases more than the final charge's relaxation energy. Light's energies are vertical ones, between the level and that band's edge. They're given where they lie in the gap and both charges keep the carrier on the defect, and don't show that it glows. A width is at half height, for a Gaussian. It takes one vibration along the line for all those in the cell, and so is narrower than they would give wherever soft and stiff ones both take part. A cross-section is for direct capture by many phonons alone, into one final structure, and is the coefficient over √(3kT/m), with the density-of-states mass. It leaves out capture through excited or hydrogen-like states, other vibrations, Auger capture and light, so a real one can be far larger. The carrier is taken to be in its band, though many oxides trap holes by themselves. A host's atom between the sites, with an empty site beside it, has sometimes just swung aside by about 1 Å, with its bonds whole. A small v is a vacancy.", "notes_with_values_in_HSE06_unless_they_name_another_method": ["In this host HSE06 traps a hole with no defect, about 0.11 eV from its band's edge. So a defect binds one only by as much as its level is deeper than that.", "Some of these results are doubtful; see the notes after them."], "band_gap_eV": {"HSE06": 5.72, "DD-r²SCAN": 6.58, "HISS": 6.58, "r²SCAN": 4.59}, "level_above_valence_band_eV": {"HSE06": 1.03, "DD-r²SCAN": 1.47, "HISS": 1.47, "r²SCAN": 0.4}, "distance_between_the_minima_u½Å": {"HSE06": 2.73, "DD-r²SCAN": 2.77, "HISS": 2.8, "r²SCAN": 2.67}, "longest_move_of_an_atom_Å": {"HSE06": 0.21, "DD-r²SCAN": 0.23, "HISS": 0.23, "r²SCAN": 0.17}, "part_of_each_relaxation_energy_from_ions_beyond_the_cell_eV": 0.28, "states": [{"charge": 3, "net_spin_μB": 1, "structure_in_HSE06": "One S lies between the sites, with 2 O at 1.57 to 1.58 Å, 3 Hf at 2.53 to 3.24 Å and 1 Sr at 2.97 Å. One Sr lies 0.62 Å from a 7-fold site of Hf, with 7 O at 2.19 to 2.85 Å and 1 S at 2.97 Å. A 3-fold site of O is empty, 3.34 Å from the S and 1.60 Å from the Sr. Those two atoms are 2.97 Å apart.", "relaxation_is_a_rough_one_from_an_extended_curve_in": "r²SCAN", "relaxation_energy_eV": {"HSE06": 1.11, "DD-r²SCAN": 1.17, "HISS": 1.24, "r²SCAN": 0.96}, "phonon_energy_meV": {"HSE06": 31, "DD-r²SCAN": 32, "HISS": 33, "r²SCAN": 29}, "Huang_Rhys_factor": {"HSE06": 30.0, "DD-r²SCAN": 31.0, "HISS": 33.0, "r²SCAN": 27.0}}, {"charge": 2, "net_spin_μB": 0, "structure_in_HSE06": "One S lies between the sites, with 2 O at 1.62 to 1.63 Å, 3 Hf at 2.46 to 3.16 Å and 1 Sr at 2.97 Å. One Sr lies 0.50 Å from a 7-fold site of Hf, with 7 O at 2.20 to 2.84 Å and 1 S at 2.97 Å. A 3-fold site of O is empty, 3.32 Å from the S and 1.69 Å from the Sr. Those two atoms are 2.97 Å apart.", "relaxation_energy_eV": {"HSE06": 1.4, "DD-r²SCAN": 1.5, "HISS": 1.57, "r²SCAN": 1.23}, "phonon_energy_meV": {"HSE06": 36, "DD-r²SCAN": 37, "HISS": 37, "r²SCAN": 34}, "Huang_Rhys_factor": {"HSE06": 35.0, "DD-r²SCAN": 37.0, "HISS": 38.0, "r²SCAN": 31.0}}], "electron_capture": {"reaction": "S_O–Sr_Hf(+3) + e⁻ → S_O–Sr_Hf(+2)", "centre": "attractive", "energy_released_eV": {"HSE06": 4.69, "DD-r²SCAN": 5.11, "HISS": 5.11, "r²SCAN": 4.19}, "barrier_rests_on_an_extended_curve_in": "DD-r²SCAN", "Marcus's_barrier_eV": {"HSE06": 2.35, "DD-r²SCAN": "over 2.5", "HISS": 2.43, "r²SCAN": 2.2}, "emitted_light_eV": {"HSE06": 3.29, "DD-r²SCAN": 3.62, "HISS": 3.53, "r²SCAN": 2.96}, "its_width_at_0_K_eV": {"HSE06": 0.61, "DD-r²SCAN": 0.63, "HISS": 0.65, "r²SCAN": 0.57}, "absorbed_light_that_frees_the_carrier_eV": {"DD-r²SCAN": 6.29, "HISS": 6.35}, "doubts_on_the_cross_section": "In HSE06 the capture releases over three times its relaxation energy, where one vibration gives far too little, and other routes usually take over. An attractive centre often captures much faster through its hydrogen-like states.", "direct_multiphonon_cross_section_at_300_K_cm²": {"HSE06": "under 1e-24", "DD-r²SCAN": "under 1e-24", "HISS": "under 1e-24", "r²SCAN": "under 1e-24"}, "in_HSE06": {"coupling_eV_per_u½Å": 0.0027, "coupling_taken_at": "S_O–Sr_Hf(+2)", "Sommerfeld_factor_at_300_K": 31.0}}, "hole_capture": {"reaction": "S_O–Sr_Hf(+2) + h⁺ → S_O–Sr_Hf(+3)", "centre": "repulsive", "energy_released_eV": {"HSE06": 1.03, "DD-r²SCAN": 1.47, "HISS": 1.47, "r²SCAN": 0.4}, "barrier_on_the_curves_eV": {"HSE06": 0.0, "DD-r²SCAN": 0.03, "HISS": 0.01}, "Marcus's_barrier_eV": {"HSE06": 0.01, "DD-r²SCAN": 0.0, "HISS": 0.0, "r²SCAN": 0.11}, "emitted_light_eV": {"DD-r²SCAN": 0.29, "HISS": 0.23}, "absorbed_light_that_frees_the_carrier_eV": {"HSE06": 2.43, "DD-r²SCAN": 2.96, "HISS": 3.04, "r²SCAN": 1.62}, "doubts_on_the_cross_section": "A point charge overstates the repulsion of so heavy or weakly screened a carrier.", "direct_multiphonon_cross_section_at_300_K_cm²": {"HSE06": 1.1e-20, "DD-r²SCAN": 6.6e-21, "HISS": 8.6e-21, "r²SCAN": 3.1e-22}, "its_range_among_the_hybrids_in_decades": 0.2, "in_HSE06": {"coupling_eV_per_u½Å": 0.0075, "coupling_taken_at": "S_O–Sr_Hf(+3)", "Sommerfeld_factor_at_300_K": 6.9e-06, "coefficient_at_300_K_cm³_per_s": 7.1e-14, "cross_section_cm²": {"150 K": 3.4e-22, "450 K": 5e-20}, "its_activation_energy_near_300_K_eV": 0.11}}, "agreement_between_methods": {"the_level_lies": {"in the gap's lower half": "HSE06, DD-r²SCAN, HISS and r²SCAN"}, "the_lower_barrier_on_the_curves_is": {"the hole's": "HSE06, DD-r²SCAN, HISS and r²SCAN"}, "the_electron's_capture_is": {"inverted": "HSE06, DD-r²SCAN, HISS and r²SCAN"}, "the_hole's_capture_is": {"not inverted": "HSE06 and r²SCAN", "inverted": "DD-r²SCAN and HISS"}, "range_of_λ_among_the_hybrids_as_percent_of_its_mean": 11}, "atoms_in_HSE06": {"orbital_that_takes_the_carrier": "By Löwdin's projections at x = 0.5 and one k-point, which can make like atoms differ, it has 41% on S1 (mostly p), 14% on O3 (mostly p), 9% on O1 (mostly p) and 8% on O2 (mostly p), and 1% on the half of the atoms that is furthest from the defect.", "bonds_and_near_distances_that_change_most_Å_from_+3_to_+2": ["S1–O3 2.12 → 2.32", "Hf4–S1 2.620 → 2.463", "O10–Sr1 3.141 → 3.272", "O12–Sr1 2.850 → 2.727", "O8–Sr1 2.741 → 2.836", "O3–Hf6 2.151 → 2.057", "Hf5–S1 3.241 → 3.158"], "columns": "atom | place at x = 0, in Å from the defect's middle | move to x = 1, in Å | moments at x = 0 and 1, in μB | Bader charges likewise", "nearest_atoms": ["S1 | 0.06 1.95 0.58 | 0.12 0.00 0.05 | 0.39 0.00 | 1.68 1.18", "Sr1 | -0.74 -0.70 -0.51 | -0.08 0.09 0.02 | 0.01 0.00 | 1.61 1.61", "O1 | 0.28 1.42 -0.87 | -0.04 0.02 -0.04 | 0.10 0.00 | -1.36 -1.33", "O2 | 0.02 0.61 1.42 | -0.01 -0.05 0.04 | 0.10 0.00 | -1.35 -1.35", "O3 | 0.70 3.87 -0.08 | 0.05 0.19 -0.08 | 0.17 0.00 | -1.24 -1.32", "O4 | -1.92 -1.86 -1.94 | 0.00 0.00 0.00 | 0.00 0.00 | -1.38 -1.39", "O5 | 2.73 -1.73 0.71 | 0.02 -0.04 0.02 | 0.00 0.00 | -1.42 -1.42", "O6 | 0.20 3.08 2.55 | -0.02 0.06 0.05 | 0.04 0.00 | -1.31 -1.33", "Hf1 | 2.00 -2.98 -0.89 | -0.01 0.00 0.01 | 0.00 0.00 | 2.73 2.73", "O7 | -2.24 -1.86 0.87 | -0.01 -0.01 0.01 | 0.00 0.00 | -1.40 -1.40", "O8 | 0.95 -1.84 -2.33 | 0.00 -0.01 0.01 | 0.00 0.00 | -1.40 -1.40", "Hf2 | 1.65 -0.61 2.02 | 0.00 -0.01 -0.01 | 0.01 0.00 | 2.71 2.71", "O9 | -2.10 0.89 -2.02 | -0.04 0.00 -0.02 | 0.00 0.00 | -1.40 -1.40", "Hf4 | 2.17 2.50 -0.86 | -0.08 -0.02 0.05 | 0.03 0.00 | 2.72 2.70", "O10 | 0.10 -3.69 -0.94 | 0.01 -0.03 -0.01 | 0.00 0.00 | -1.38 -1.38", "O11 | 2.54 0.94 0.62 | 0.05 -0.08 -0.01 | 0.04 0.00 | -1.40 -1.40", "O12 | -2.63 0.99 0.79 | 0.00 -0.01 -0.03 | 0.01 0.00 | -1.39 -1.40", "Hf5 | 1.43 4.60 1.84 | -0.01 0.00 -0.03 | 0.01 0.00 | 2.78 2.78", "Hf6 | -1.09 5.03 -0.34 | 0.04 0.00 -0.01 | 0.01 0.00 | 2.78 2.78"]}, "curves_in_HSE06": {"columns": "x | Q in u½Å | the cell's energy in eV above its own minimum, of S_O–Sr_Hf(+3) | of S_O–Sr_Hf(+2). Brackets mark a point that the curve leaves out, as one charge's electrons are changing their state there or before it, and a dash one that wasn't obtained.", "points": ["-1.75 | -4.76 | 2.561 | (6.804)", "-1.27 | -3.45 | 1.390 | 5.139", "-0.83 | -2.26 | 0.599 | 3.544", "-0.40 | -1.10 | 0.143 | 2.164", "0.00 | 0.00 | 0.000 | 1.119", "0.25 | 0.68 | 0.054 | 0.634", "0.50 | 1.36 | 0.213 | 0.283", "0.75 | 2.05 | 0.472 | 0.071", "1.00 | 2.73 | 0.822 | 0.000", "1.35 | 3.69 | (1.425) | 0.140", "1.73 | 4.71 | (1.949) | 0.598", "2.11 | 5.77 | – | 1.396", "2.52 | 6.89 | – | 2.594"]}, "host_crystal": {"primitive_cell_Å": ["5.1136 0.0000 -0.0068", "0.0000 5.1816 0.0000", "-0.8647 0.0000 5.2237"], "supercell_matrix": [[-1, 2, -1], [1, 2, 1], [2, -1, -1]], "nearest_image_Å": 12.4, "means_over_directions_in_r²SCAN": {"optical_permittivity": 4.55, "static_permittivity": 17.6, "mean_longitudinal_optical_phonon_meV": 83}, "masses_of_one_band_and_valley_in_HSE06": {"electron": {"density_of_states": 1.6, "harmonic_mean": 1.3}, "hole": {"density_of_states": 3.1, "harmonic_mean": 2.7}}}, "notes_on_the_results": {"notes_with_values_in_HSE06_unless_they_name_another_method": ["In S_O–Sr_Hf(+3), S has left its site.", "S_O–Sr_Hf(+3) is never the lowest charge (a negative U), by at least 0.59 eV: +4 and +2 are equal at 1.62 eV from the valence band's edge.", "In S_O–Sr_Hf(+2), S has left its site."]}, "run_times": ["HSE06 relaxation and search for lower electronic states in our DFT code, 3 runs (144 atoms): 30 to 41 s each on one H100.", "HSE06 in our DFT code: both charges' relaxations, the points of both curves, and the searches for lower electronic states (144 atoms): 238 s on one H100.", "HSE06 relaxation of the perfect supercell, and band edges in the primitive cell, in our DFT code (144 atoms): 19 s on one H200.", "HSE06 electron–phonon couplings with the band edges in our DFT code (144 atoms): 155 s on one H100.", "DD-r²SCAN in our DFT code: both charges' relaxations, the points of both curves, and the searches for lower electronic states (144 atoms): 277 s on one H100.", "DD-r²SCAN relaxation of the perfect supercell, and band edges in the primitive cell, in our DFT code (144 atoms): 17 s on one H200.", "HISS in our DFT code: both charges' relaxations, the points of both curves, and the searches for lower electronic states (144 atoms): 314 s on one H100.", "HISS relaxation of the perfect supercell, and band edges in the primitive cell, in our DFT code (144 atoms): 49 s on one H200.", "r²SCAN in our DFT code: both charges' relaxations, the points of both curves, and the searches for lower electronic states (144 atoms): 1,272 s on 32 vCPUs (AMD EPYC 9755).", "r²SCAN relaxation of the perfect supercell, and band edges in the primitive cell, in our DFT code (144 atoms): 20 s on 32 vCPUs (AMD EPYC)."]}